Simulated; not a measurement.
{"formula": "Ti5Ge3", "space_group": "P6_3/mcm", "property": "relaxed structure and ground state", "method": {"name": "BEEF-vdW", "program": "VASP 6.6.1", "in_general": "The crystal is relaxed with density functional theory in VASP, a plane-wave PAW code, using BEEF-vdW, a nonlocal van der Waals functional that was trained on molecules, solids and surfaces, with spin. DFT starts from a learned potential's guess (PET-MAD or PET-OMat) where that lies near the starting structure, and from the starting structure too where the guess goes far. A few collinear magnetic orders are tried wherever a moment survives, and the relaxation keeps the starting symmetry unless such an order lowers it. All this is at 0 K, for perfectly ordered crystals, without zero-point energy, spin–orbit coupling or a Hubbard U. VASP gives the energies, forces and stresses, and our own optimiser moves the atoms and the cell, with the stress corrected for the finite cutoff."}, "values": {"volume_Å3_per_atom": 16.23, "density_g_per_cm3": 5.85, "formation_energy_eV_per_atom": -0.658, "band_gap_eV": 0.0, "magnetic_order": "none"}, "structure": {"cell": {"a": 7.586, "c": 5.21}, "sites": [["Ti", "4d", "1/3", "2/3", 0], ["Ti", "6g", 0.2495, 0, 0.25], ["Ge", "6g", 0.6099, 0, 0.25]], "relaxed_in": "BEEF-vdW", "starting_structure": "a measured one from the Crystallography Open Database", "before_relaxation": {"space_group": "P6_3/mcm", "cell": {"a": 7.537, "c": 5.223}, "sites": [["Ti", "4d", "1/3", "2/3", 0], ["Ti", "6g", 0.23, 0, 0.25], ["Ge", "6g", 0.6, 0, 0.25]]}}, "measured": ["Measured at an unlisted temperature: a = 7.537 Å and c = 5.223 Å (Journal of Metals 3, 772, 1951; COD 1539020). The relaxed volume is 1.1% larger. In the measured cell, the relaxed fractional coordinates put every atom within 0.15 Å of its measured place."], "notes_on_the_results": {"notes": ["Relaxed Ti₅Ge₃: space group P6_3/mcm, 16 atoms in the primitive cell, 16.23 Å³ per atom, 5.85 g/cm³", "Neighbours: Ti1 has 8 Ti (2 at 2.61 and 6 at 3.18 Å) and 6 Ge at 2.68 Å. Ti2 has 5 Ge (2 at 2.60, 1 at 2.73 and 2 at 2.81 Å) and 10 Ti (4 at 3.18, 4 at 3.22 and 2 at 3.28 Å). Ge has 9 Ti at 2.60 to 2.81 Å and 2 Ge at 3.09 Å.", "DFT ends in this structure both from the starting structure and from a learned potential's guess.", "Formation energy: −0.658 eV per atom, from hcp Ti (space group P6_3/mmc) and Ge (space group Fd-3m).", "Magnetism: no moments. No lower state came from starting with parallel spins.", "Band gap (BEEF-vdW): none, so it is a metal. The density of states at the Fermi level, averaged over about 0.1 eV, is 0.63 per eV per atom."]}, "run_times": {"this_calculation": ["VASP, BEEF-vdW single point, 5 runs (16 atoms): from 93 s (36 k-points, spin-polarised, light settings) to 3.1 min (150 k-points, spin-polarised, light settings) on 32 vCPUs, summing to 11 min.", "The learned potential PET-OMat, finite-difference Hessian to precondition DFT's relaxation, 3 runs (16 atoms): 9 to 10 s each on 4 vCPUs (AMD EPYC), summing to 28 s.", "VASP, BEEF-vdW relaxation, 3 runs (16 atoms): from 6.5 min (96 k-points, 4 steps) to 10 min (216 k-points, 3 steps) on 32 vCPUs (AMD EPYC), summing to 24 min.", "VASP, BEEF-vdW single point with band energies (16 atoms, 216 k-points, bands at 68 k-points): 4.8 min on 32 vCPUs (Intel Xeon).", "Together these used 21 vCPU-hours."]}}